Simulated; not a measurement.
{"formula": "Y3SbAs2", "space_group": "P-3m1", "property": "orbital make-up of the electronic states", "method": {"name": "r²SCAN+rVV10, with Löwdin's projections of the states", "program": "our DFT code", "known_error": "In our tests on 61 crystals, our DFT code and VASP agreed within 0.05 eV on a centre and 1 point on a share nine times in ten, but another choice of orbitals often changes a share by 10 to 60% of itself, and typically moves a centre by 0.1 eV, or by 0.3 for an early metal's d and 0.7 for a metal's p."}, "notes": ["Our DFT code projects the states on free atoms' orbitals, made orthogonal by Löwdin's method, and our own script averages over energy, so counts and shares are approximate.", "A shell's centre is the mean energy of the middle 80% of its filled states, over all its element's atoms, and its marks are the means around their 10% and 90% points. Its count includes its share of the bonds, so a formally empty shell has one too.", "Energies are from the Fermi level, and states are counted down to −17 eV. A shell may have gaps between its marks, so its centre is a mean and needn't be a level. Weight in a distant band can pull a mark far out, and the centre too.", "Densities of states are of both spins, and are converged to about 5%, except beside narrow peaks and in dips. Those at the Fermi level are averaged over about 0.1 eV, so beside a steep edge they take in its tail.", "The rest of the states lies in shells that aren't named, such as most elements' outer s, or in no orbital, as between the atoms. Most metals' empty p shells aren't projected on, so their neighbours' counts and shares take in part of that weight.", "The d shell of Y is wide enough to take in part of the neighbours' states, so its weight in the filled states and at the Fermi level can be too high.", "These states are calculated without spin–orbit coupling, which would split Sb 5p."], "values": {"filled_shells": {"Y 4d": {"electrons_per_atom": 1.9, "centre_eV": null, "lower_mark_eV": null, "upper_mark_eV": -1.2}, "Sb 5s": {"electrons_per_atom": 1.5, "centre_eV": -8.98, "lower_mark_eV": -9.4, "upper_mark_eV": -8.0}, "Sb 5p": {"electrons_per_atom": 3.9, "centre_eV": -2.06, "lower_mark_eV": -3.6, "upper_mark_eV": -0.8}, "As 4s": {"electrons_per_atom": 1.5, "centre_eV": -10.56, "lower_mark_eV": -10.9, "upper_mark_eV": -10.0}, "As 4p": {"electrons_per_atom": 4.0, "centre_eV": -2.49, "lower_mark_eV": -3.8, "upper_mark_eV": -1.4}}, "states_at_the_fermi_level_per_eV_per_atom": 0.11, "mean_states_per_eV_per_atom_in_ranges_from_the_fermi_level": {"−1.5 to 0 eV": 0.34, "−0.3 to 0 eV": 0.12, "0 to 0.3 eV": 0.12, "0 to 1.5 eV": 0.22}, "shares_at_the_fermi_level_percent": {"Y 4d": 56, "Sb 5p": 23, "As 4p": 19, "the rest": 2}, "states_at_the_fermi_level_per_eV_per_atom_of_its_element": {"Y 4d": 0.13, "Sb 5s": 0.0, "Sb 5p": 0.16, "As 4s": 0.0, "As 4p": 0.064}}, "structure": {"cell": {"a": 4.176, "c": 10.346}, "sites": [["Y", "1a", 0, 0, 0], ["Y", "2d", "1/3", "2/3", 0.3179], ["Sb", "1b", 0, 0, 0.5], ["As", "2d", "1/3", "2/3", 0.8397]], "relaxed_in": "r²SCAN+rVV10", "starting_structure": "a calculated one from the Open Quantum Materials Database"}, "ground_state": {"method": "r²SCAN+rVV10", "program": "our DFT code", "energy_above_hull_meV_per_atom": 18, "magnetic_order": "none"}, "notes_on_the_results": {"notes": ["Part of Y 4d lies far down, among the s bands, which pull its lower mark down to −8.5 eV, and can pull its centre too, which comes out at −2.75 eV, so neither is given as a value.", "Within 1.5 eV of the Fermi level the density of states, per eV and atom and averaged over about 0.1 eV, is highest (0.81) at the lower end of that range. Within 1.5 eV of the Fermi level it is lowest (0.11) at −0.05 eV."]}, "run_times": {"this_property": ["Our DFT code, r²SCAN+rVV10 single point with density of states (6 atoms, 400 k-points, 2,268-point k-mesh for the density of states): 12 s on 16 vCPUs (AMD EPYC)."]}}